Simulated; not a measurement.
{"material": "anatase TiO₂ with 1 Ca for Ti and 1 O vacancy in 16 formula units, in the lowest arrangement found, stress-free", "wanted": "its permittivity, soft modes and gap, as a capacitor's dielectric", "series": ["anatase TiO₂ with 1 M for Ti and 1 O vacancy in 16 formula units, in the lowest arrangement found, stress-free: M changes", "anatase TiO₂ with n times 1 Ca for Ti and 1 O vacancy, in the lowest arrangement found, stress-free: the share changes", "anatase TiO₂ with 1 Ca for Ti in 16 formula units, made neutral, in the lowest arrangement found, stress-free: what makes it neutral changes"], "method": "Plane-wave PAW DFT in VASP 6.6.1 (a patched build, r10), at 0 K and without spin, in a neutral periodic cell, Ti₁₅CaO₃₁. It has a cutoff of 600 eV, mostly the GW potentials, a correction for Pulay stress, and 4 k-points, moved a quarter of a step off Γ. The learned potential PET-MAD relaxed all 9 distinct arrangements of the added and missing atoms. It then searched for distortions from 196 shaken starts, and PBEsol relaxed its lowest minimum. The arrangements had two searches, of which the second and longer favoured symmetric ones, and replaced the first only if PBEsol put it 3 meV per formula unit lower. Each functional relaxed the atoms and the lattice itself, and went on downhill wherever a vibration at Γ was unstable, alone or with a strain, whose stiffness was taken from the learned potential. So only distortions with this cell's period were tried. Force constants are by central differences: along all 138 directions in PBEsol, and along the soft and polar ones (25 in r²SCAN+rVV10 and 29 in the LDA) in the others, with PBEsol's between the rest. Optical permittivities and Born charges are by perturbation theory, which VASP doesn't have for meta-GGAs. So each permittivity that is labelled r²SCAN+rVV10 has that functional's structure and forces, but PBEsol's optical part and Born charges on that structure. For fields of 1 MV/cm, the atoms are relaxed at fixed strain under the field's forces on their zero-field Born charges, with the symmetry that the field leaves. Gaps are on a finer mesh through Γ. A hybrid's is for the r²SCAN+rVV10 structure, as PBEsol's gap there plus the hybrid's change from it on a coarse mesh. The dielectric-dependent hybrid is PBE0 with its share of exact exchange set to 1 over PBEsol's mean optical permittivity there.", "definitions": "Permittivities are relative and at fixed strain, for one domain with classical ions at 0 K, and have no part from moving walls, hopping defects or carriers. a, b and c are the conventional axes of the ideal anatase structure, as this cell deforms them. Where it shears them, values along a, b and c are along the three perpendicular directions that lie nearest to them. A mean is a third of the trace. A numerical range is for every force constant being 0.1 eV/Å² stiffer or softer, and a permittivity is given as over a value where a direction that carries a dipole is too flat to resolve. The permittivity between two fields is the change in electric displacement over the change in field, each applied to the relaxed cell. An axis's soft mode is the lowest transverse vibration that gives at least a tenth of the ions' permittivity along it, or else the one that gives most. Where several give about a tenth, a slight change in the forces can change which that is. A negative frequency is an imaginary one. A polar distortion is one that allows a polarisation which the ions on their ideal sites wouldn't, and may be only a dopant's off-centring. Shifts are from the nearest ideal sites, less the anions' mean shift. Their polarisation has no part from the electrons, and includes that of the atoms that move around a dopant or vacancy, which isn't ferroelectricity. Space groups hold within 0.012 Å, and coordinations are Hoppe's effective ones. A cell's framework is the bonds of the cations on Ti's sites, up to 1.3 times each one's mean length. The cell counts as its phase while it keeps most of the ideal framework's bonds, gains few others, and keeps roughly its shape, so it may be tilted, distorted, or rebuilt around a dopant.", "known_errors": ["Against measurements, where the first method is judged by marks that were set beforehand. In these checks alone, a cell with any polar distortion counts as having a 1/ε of 0, since none of the measured crystals is ferroelectric.", "1/ε of rutile, anatase, SnO₂ and GeO₂ at room temperature, in r²SCAN+rVV10, PBEsol and the LDA: 7 values are off by a mean 27%, 31% and 21%, or with signs −23%, −31% and −19% (mark 20%). That misses.", "1/ε of rutile, titanates and BaZrO₃ under 50 K, in r²SCAN+rVV10, PBEsol and the LDA: 6 values are off by a mean 32%, 49% and 31%, or with signs −27%, −49% and −2.7% (mark 20%). That misses.", "1/ε between undoped oxides or their axes, in r²SCAN+rVV10, PBEsol and the LDA: 20 changes are off by 23%, 24% and 26% of their mean size (mark 50%); the sign is right in 20, 20 and 20 of 20 (mark 80%). That passes. Scored again afterwards, with each polar cell's own permittivity: 20 changes are off by 24%, 26% and 26% of their mean size; the sign is right in 20, 19 and 20 of 20.", "1/ε with doping or alloying, in rutile, perovskites and MgO, where Al in rutile has only a sign, in r²SCAN+rVV10, PBEsol and the LDA: 7 changes are off by 132%, 122% and 136% of their mean size (mark 50%); the sign is right in 8, 5 and 7 of 10 (mark 80%). That misses. Scored again afterwards, with each polar cell's own permittivity: 7 changes are off by 62%, 72% and 63% of their mean size; the sign is right in 8, 6 and 7 of 10.", "SrTiO₃'s permittivity between ±1 MV/cm at room temperature, from a fit that is probably extrapolated, and which of two directions in rutile a field lowers more, in r²SCAN+rVV10, PBEsol and the LDA: 1 value is off by 39%, 54% and 17%, or with signs 39%, 54% and 17% (mark 30%); the sign is right in 1, 1 and 1 of 1 (mark 100%). That misses.", "Undoped oxides' soft modes at room temperature, in r²SCAN+rVV10, PBEsol and the LDA: 11 values are off by a mean 17%, 27% and 15%, or with signs −14%, −27% and −9% (mark 15%). That misses.", "Undoped oxides' lattice constants at room temperature, in r²SCAN+rVV10, PBEsol and the LDA: 12 values are off by a mean 0.2%, 0.3% and 1.2%, or with signs −0.2%, −0.3% and −1.2% (mark 0.5%). That passes.", "Undoped oxides' optical permittivity, which for the first method is PBEsol's on its structure, in r²SCAN+rVV10, PBEsol and the LDA: 7 values are off by a mean 15%, 16% and 15%, or with signs 15%, 16% and 15% (mark 10%). That misses.", "Undoped oxides' gaps, mostly optical ones, in HSE06, the dielectric-dependent hybrid, r²SCAN+rVV10, PBEsol and the LDA: 18 values are off by a mean 8%, 6%, 29%, 42% and 40%, or with signs −2.6%, 3.0%, −29%, −42% and −40% (mark 10%); 11 changes are off by 38%, 20%, 38%, 48% and 43% of their mean size (mark 50%); the sign is right in 10, 11, 10, 9 and 10 of 11 (mark 80%). That passes.", "A ferroelectric cell's permittivity is that of one frozen domain. So a dopant or strain that makes it more polar can lower it here, and yet raise it at room temperature, by bringing the Curie point nearer. No such permittivity has a check against measurements.", "A finer k-mesh moved a soft mode's force constant by up to 0.1 eV/Å² in rutile, anatase and SrTiO₃, which is about 3% of a permittivity of 100, and 30% of one of 1,000. Equivalent axes can differ by as much. Four cases were repeated whole on finer meshes, which moved their gaps by under 1%.", "In the first 63 repeats in Quantum ESPRESSO, with other potentials, PBEsol's 1/ε differed by a median 3%. Soft crystals differed more: KTaO₃'s permittivity was about 330 here and 2,500 there, and BaO's 109 and 75.", "A doped cell is one arrangement, and not an average over them. So the arrangement, and the cell's shape, can decide the sign of a change, and of a trend with the share.", "The learned potential slightly favours polar forms. Of the first 135 cells that were searched again from another seed, two ended lower, by 1 and 4 meV per formula unit. "], "doubts": ["Some of these results are doubtful; see the notes after them."], "static_permittivity_along_a_b_c": {"r²SCAN+rVV10": [53.4, 54.3, 24.6], "PBEsol": [55.8, 62.9, 26.6], "LDA": [129, 44.8, 23.8]}, "mean_static_permittivity": {"r²SCAN+rVV10": 44.1, "PBEsol": 48.4, "LDA": 65.9}, "optical_permittivity_along_a_b_c": {"PBEsol on the r²SCAN+rVV10 structure": [6.38, 6.14, 5.86], "PBEsol": [6.36, 6.12, 5.86], "LDA": [6.47, 6.18, 5.89]}, "along b (the most polarisable axis in PBEsol)": {"static_permittivity's_numerical_range": {"r²SCAN+rVV10": [52.7, 59.3], "PBEsol": [60.2, 69.9], "LDA": [44.0, 45.8]}, "permittivity_between_fields_of_±1_MV_per_cm": {"r²SCAN+rVV10": 52.7, "PBEsol": 60.3, "LDA": 44.3}, "polarisation_gained_in_each_field_uC_per_cm2": {"r²SCAN+rVV10": [4.58, 4.58], "PBEsol": [5.34, 5.17], "LDA": [3.85, 3.82]}, "energy_stored_in_each_field_J_per_cm3": {"r²SCAN+rVV10": [2.26, 2.26], "PBEsol": [2.6, 2.52], "LDA": [1.92, 1.9]}}, "soft_mode_along_a_b_c_per_cm": {"r²SCAN+rVV10": [258, 136, 326], "PBEsol": [247, 123, 314], "LDA": [38, 146, 316]}, "its_share_of_the_ions'_permittivity": {"r²SCAN+rVV10": [0.4, 0.17, 0.22], "PBEsol": [0.24, 0.25, 0.21], "LDA": [0.58, 0.23, 0.21]}, "the_cell's_lowest_and_highest_optical_vibration_per_cm": {"PBEsol": [34, 911]}, "gap_eV": {"r²SCAN+rVV10": 2.63, "PBEsol": 2.25, "LDA": 2.24, "HSE06": 3.75, "dielectric-dependent hybrid": 3.7}, "dielectric-dependent_hybrid's_share_of_exact_exchange": 0.163, "space_group": {"r²SCAN+rVV10": "Pm, with a polar distortion", "PBEsol": "P1, with a polar distortion", "LDA": "Pm, with a polar distortion"}, "a_b_c_A": {"r²SCAN+rVV10": [3.789, 3.777, 9.792], "PBEsol": [3.784, 3.777, 9.803], "LDA": [3.747, 3.744, 9.724]}, "angles_deg": {"r²SCAN+rVV10": [90.0, 89.9, 90.0], "PBEsol": [89.9, 89.9, 90.0], "LDA": [89.7, 90.0, 90.0]}, "volume_per_formula_unit_A3": {"r²SCAN+rVV10": 35.03, "PBEsol": 35.02, "LDA": 34.11}, "mean_polar_shift_of_Ti_along_a_b_c_A": {"r²SCAN+rVV10": [0.009, 0.0, 0.004], "PBEsol": [0.01, -0.001, 0.004], "LDA": [0.0, -0.004, 0.0]}, "polarisation_of_the_ions'_shifts_by_formal_charges_uC_per_cm2": {"r²SCAN+rVV10": 1.9, "PBEsol": 2.0, "LDA": 1.0}, "what_explains_them_in_r²SCAN+rVV10": {"by_element": {"Ti": {"mean_bond_A": 1.933, "shortest_bond_A": 1.791, "coordination": 5.7, "largest_shift_A": 0.25, "mean_PBEsol_born_charge_along_a_b_c_e": [6.32, 6.04, 5.55]}, "Ca": {"mean_bond_A": 2.238, "shortest_bond_A": 2.122, "coordination": 5.4, "largest_shift_A": 0.07, "mean_PBEsol_born_charge_along_a_b_c_e": [2.98, 2.12, 2.68]}, "O": {"largest_shift_A": 0.59, "mean_PBEsol_born_charge_along_a_b_c_e": [-3.15, -2.99, -2.77]}}, "framework's_bonds": {"ideal": 93, "lost": 0, "new": 0}, "cations_on_the_sites_beside_each_anion_vacancy": ["Ti Ti Ti"], "valence_edge": {"over_the_mean_potential_at_the_oxygen_cores_eV": 122.3, "elements'_shares": {"O": 0.94, "Ti": 0.06}}, "conduction_edge": {"over_the_mean_potential_at_the_oxygen_cores_eV": 124.93, "elements'_shares": {"Ti": 0.97}}}, "changes": {"from": "anatase TiO₂, stress-free", "1000 over the mean static permittivity": {"r²SCAN+rVV10": 1.7, "PBEsol": 1.3, "LDA": -7.2, "methods_agree_on_the_sign": "no"}, "the permittivity between fields of ±1 MV/cm along the most polarisable axis": {"r²SCAN+rVV10": -4.6, "PBEsol": -2.3, "LDA": -8.8, "methods_agree_on_the_sign": "yes"}, "the gap, in eV": {"r²SCAN+rVV10": 0.08, "PBEsol": 0.11, "LDA": 0.13, "HSE06": 0.06, "dielectric-dependent hybrid": 0.2, "methods_agree_on_the_sign": "yes"}}, "r²SCAN+rVV10_structure": {"cell_A": [[7.578, 0.0, 0.008], [0.0, 7.553, 0.0], [0.01, 0.0, 9.792]], "fractional_positions": {"Ti": "0.9919 0.9997 0.0025; 0.2496 0.2500 0.4830; 0.9955 0.2500 0.2442; 0.2492 0.9837 0.7717; 0.9919 0.5003 0.0025; 0.0132 0.7500 0.2459; 0.2492 0.5163 0.7717; 0.5039 0.9996 0.0026; 0.7497 0.2500 0.4971; 0.5054 0.2500 0.2444; 0.7493 0.0009 0.7474; 0.5039 0.5004 0.0026; 0.7507 0.7500 0.4915; 0.5094 0.7500 0.2470; 0.7493 0.4991 0.7474", "Ca": "0.2501 0.7500 0.5065", "O": "0.9983 0.0019 0.2010; 0.2495 0.0514 0.5877; 0.9979 0.2500 0.4479; 0.2489 0.0170 0.9642; 0.9825 0.2500 0.0422; 0.2500 0.2500 0.2865; 0.0003 0.0160 0.7961; 0.9983 0.4981 0.2010; 0.2489 0.7500 0.7404; 0.9837 0.7500 0.4388; 0.2489 0.4830 0.9642; 0.2495 0.4486 0.5877; 0.0054 0.7500 0.0337; 0.2505 0.7500 0.2714; 0.0003 0.4840 0.7961; 0.5022 0.0017 0.2013; 0.7491 0.2500 0.7027; 0.5016 0.2500 0.4480; 0.7487 0.9903 0.9525; 0.7499 0.0013 0.5443; 0.5146 0.2500 0.0424; 0.7500 0.2500 0.2912; 0.4980 0.0152 0.7959; 0.5022 0.4983 0.2013; 0.7503 0.7500 0.7041; 0.5169 0.7500 0.4404; 0.7487 0.5097 0.9525; 0.7499 0.4987 0.5443; 0.4941 0.7500 0.0342; 0.7503 0.7500 0.2740; 0.4980 0.4848 0.7959"}}, "notes_on_the_results": {"doubts": ["The functionals end in different space groups, which adds to their differences.", "In r²SCAN+rVV10, PBEsol and the LDA the cell is polar, so its permittivity may be a frozen ferroelectric's, and far from that at room temperature."]}, "run_times": ["a search with the learned potential PET-MAD (47 atoms): 246 s on 16 vCPUs (AMD EPYC).", "a search with the learned potential PET-MAD (47 atoms): 382 s on 32 vCPUs (AMD EPYC).", "PBEsol relaxation in VASP, 2 runs (47 atoms): 289 to 349 s each on 32 vCPUs (AMD EPYC, Intel Xeon).", "PBEsol forces on displaced atoms in VASP, 11 runs (47 atoms): 2,207 to 3,254 s each on 32 vCPUs (AMD EPYC).", "r²SCAN+rVV10 relaxation in VASP, 2 runs (47 atoms): 1,362 to 1,560 s each on 32 vCPUs (AMD EPYC).", "PBEsol permittivity and Born charges by perturbation theory in VASP, 2 runs (47 atoms): 2,600 to 2,770 s each on 32 vCPUs (AMD EPYC, Intel Xeon).", "r²SCAN+rVV10 forces on displaced atoms in VASP, 4 runs (47 atoms): 869 to 2,729 s each on 32 vCPUs (AMD EPYC).", "r²SCAN+rVV10 relaxation under constant forces in VASP, 2 runs (47 atoms): 746 to 1,207 s each on 32 vCPUs (AMD EPYC).", "r²SCAN+rVV10 levels on a fine mesh in VASP (47 atoms): 1,498 s on 32 vCPUs (AMD EPYC).", "PBEsol relaxation under constant forces in VASP, 2 runs (47 atoms): 668 to 684 s each on 32 vCPUs (AMD EPYC).", "PBEsol levels on a fine mesh in VASP, 2 runs (47 atoms): 880 to 1,099 s each on 32 vCPUs (AMD EPYC).", "LDA relaxation in VASP (47 atoms): 1,247 s on 32 vCPUs (AMD EPYC).", "LDA forces on displaced atoms in VASP, 3 runs (47 atoms): 194 to 2,006 s each on 32 vCPUs (AMD EPYC, Intel Xeon).", "LDA permittivity and Born charges by perturbation theory in VASP (47 atoms): 1,486 s on 32 vCPUs (Intel Xeon).", "LDA relaxation under constant forces in VASP, 2 runs (47 atoms): 282 to 355 s each on 32 vCPUs (AMD EPYC).", "LDA levels on a fine mesh in VASP (47 atoms): 1,097 s on 32 vCPUs (AMD EPYC).", "HSE06 single point in VASP (47 atoms): 1,853 s on 32 vCPUs (AMD EPYC).", "dielectric-dependent hybrid single point in VASP (47 atoms): 1,738 s on 32 vCPUs (AMD EPYC)."]}